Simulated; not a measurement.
{"formula": "VSi", "space_group": "P2_13", "property": "relaxed structure and formation energy", "method": {"name": "r²SCAN", "program": "dft", "known_error": "On alloys and other crystals with few anions or none in our tests, it missed measured formation enthalpies by 0.05 eV per atom and volumes by 1.5% on average. Its competing phases and elements may have used one too. Put on one zero, their energies agreed within 0.13 meV per atom in nine of ten, but about one magnetic run in fifty ended in another state."}, "notes": ["A learned potential took the relaxation's first steps, and DFT finished it. No distortion of lower symmetry was looked for, except any that an order of spins or orbitals brings, so the crystal may be unstable against one.", "The hull is built from a list of measured and predicted phases of these elements, in the same method. Most of those were relaxed by a learned potential and then loosely by DFT, which in a few left the potential's cell as it was.", "In our tests the cohesive energies of 22 transition metals missed by 0.4 eV per atom on average, and a compound carries its elements' errors in proportion.", "The states at the Fermi level are averaged over about 0.1 eV.", "The formation energy is relative to bcc V and diamond Si.", "Our list of phases has no other structure of this formula, so none was compared."], "values": {"formation_energy_eV_per_atom": -0.45, "energy_above_hull_meV_per_atom": 104, "cohesive_energy_eV_per_atom": 5.12, "band_gap_eV": 0.0, "states_at_fermi_level_per_eV_per_atom": 0.42, "unenhanced_sommerfeld_coefficient_mJ_per_K2_per_mol_of_atoms": 1.0, "density_g_per_cm3": 5.02, "volume_Å3_per_atom": 13.07, "magnetic_order": "none", "dimensions_of_bonding": 3, "is_polar": false, "nearest_neighbours_Å": {"V–Si": 2.38}, "neighbours": {"V": "7 Si (1 at 2.38, 3 at 2.49 and 3 at 2.62 Å) and 6 V at 2.89 Å", "Si": "7 V (1 at 2.38, 3 at 2.49 and 3 at 2.62 Å)"}, "shortest_distances_of_other_pairs_Å": {"Si–Si": 2.91}, "lowest_mixture_of_other_formulas": [{"formula": "V5Si3", "space_group": "I4/mcm", "share_of_atoms": 0.571, "formation_energy_eV_per_atom": -0.622, "structure_is_from": "the Materials Project"}, {"formula": "VSi2", "space_group": "P6_222", "share_of_atoms": 0.429, "formation_energy_eV_per_atom": -0.464, "structure_is_from": "the Materials Project"}], "energy_above_that_mixture_meV_per_atom": 104}, "structure": {"cell": {"a": 4.711}, "sites": [["V", "4a", 0.1115, 0.1115, 0.1115], ["Si", "4a", 0.4027, 0.4027, 0.4027]], "relaxed_in": "r²SCAN", "before_relaxation": {"source": "a calculated one from the Open Quantum Materials Database", "space_group": "P2_13", "cell": {"a": 4.73}, "sites": [["V", "4a", 0.1112, 0.1112, 0.1112], ["Si", "4a", 0.4027, 0.4027, 0.4027]]}}, "notes_on_the_results": {"notes": ["The relaxed crystal is itself among the listed phases, one built by analogy.", "No lower state came from starting with parallel or opposed spins."]}, "run_times": {"relaxation_and_ground_state": ["The learned potential PET-OMat, first guess at the structure, which DFT may not use (8 atoms): 10 s on 4 vCPUs (AMD EPYC).", "r²SCAN single point, 5 runs (8 atoms): from 8 s (432 k-points, light settings) to 13 s (432 k-points, spin-polarised, light settings) on 4 vCPUs (AMD EPYC), summing to 55 s.", "r²SCAN single point, 5 runs (spin-polarised, light settings): from 10 s (16 atoms, 6×6×6 k-mesh) to 16 s (16 atoms, 216 k-points) on 16 vCPUs (AMD EPYC), summing to 70 s.", "r²SCAN relaxation (8 atoms, 432 k-points, 5 steps): 18 s on 4 vCPUs (AMD EPYC).", "r²SCAN single point with band energies (8 atoms, 432 k-points, bands at 121 k-points): 17 s on 4 vCPUs (AMD EPYC).", "Together these used 25 vCPU-minutes."]}}